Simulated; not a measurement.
{"formula": "Au2SnF8", "space_group": "P-1", "property": "large polarons", "method": {"name": "r²SCAN+rVV10, by Fröhlich's model and Feynman's solution of it, from the band masses, the Born charges and the vibrations at Γ, with the response to a field in r²SCAN", "program": "dft", "known_error": "In our tests on six simple semiconductors and halides, the electrons' coupling lay within 20% of the value that follows from measurements in five (listed by Devreese, arXiv:cond-mat/0004497) and was half of it in CuCl (whose measured phonon we took from memory), and holes, edges of d or f bands and compounds of Pb, Bi or Po weren't tested."}, "notes": ["Spin–orbit coupling is left out. Where an edge is made of the levels of Au or Sn, other than s levels, it can change that carrier's mass severalfold, and the other values change with the mass.", "Masses are in electron masses, at the polar phonons' energy from each band edge, and α is the Fröhlich coupling. The model leaves out short-range forces, which can trap a carrier whatever its α.", "Here k is in the reciprocal vectors of the cell that is given.", "The remaining notes are on the crystal's structure and ground state.", "In our tests on compounds of Rh, Ir, Pd, Pt or Au with oxygen or a halogen, the gap in r²SCAN+rVV10 was typically 30 to 50% narrower than HSE06's, which may itself be too wide.", "With spin–orbit coupling a gap in r²SCAN+rVV10 is usually too narrow, so it needn't be nearer the real one than the gap without."], "structure": {"cell": {"a": 5.031, "b": 5.659, "c": 6.012, "alpha": 93.97, "beta": 107.46, "gamma": 104.01}, "sites": [["Au", "2i", 0.244, 0.6529, 0.582], ["Sn", "1a", 0, 0, 0], ["F", "2i", 0.1958, 0.7604, 0.8882], ["F", "2i", 0.2004, 0.2379, 0.8541], ["F", "2i", 0.3128, 0.5629, 0.2979], ["F", "2i", 0.3355, 0.0833, 0.3023]], "relaxed_in": "r²SCAN+rVV10", "starting_structure": "a calculated one from the Alexandria database"}, "values": {"electron_frohlich_coupling": null, "electron_polaron_binding_meV": null, "electron_polaron_mass_m_e": null, "hole_frohlich_coupling": null, "hole_polaron_binding_meV": null, "hole_polaron_mass_m_e": null, "mean_longitudinal_polar_phonon_meV": 42}, "ground_state": {"method": "r²SCAN+rVV10", "program": "dft", "energy_above_hull_meV_per_atom": 23, "magnetic_order": "none"}, "notes_on_the_results": {"notes": ["ε∞ is 3.27 and ε₀ is 6.58, and 1/ε∞ − 1/ε₀, as a mean over directions, is 0.152. The longitudinal polar modes that screen most lie between 22 and 81 meV. One mean stands for them only roughly.", "Electrons, at Γ: the conductivity mass is 3.8, and α uses ⟨√m⟩² = 5.6. Summed over the polar modes, α is 6.81, and with a mean phonon of 41 meV the length √(ħ/2mω) is 4.1 Å. The polaron is bound by 318 meV, and its mass is 210. With the band's anisotropy, the coupling is taken to add to the polaron's mass as α = 8.81 would in a round band. By direction and band, the masses run from about 1.9 to 38 or more, so one mass stands for them only roughly. The polaron's binding and mass are unsure, since so strongly coupled a carrier may well trap itself and hop, which a large polaron's model doesn't describe. None of these numbers for the electrons counts as a value, since in r²SCAN+rVV10 another valley at the zone-boundary point k = (0.5, 0, −0.5), or a flat stretch of the band, lies within 0.05 eV of their edge, and the model leaves that out.", "Holes, at a point near k = (0.39, 0.15, −0.58): the conductivity mass is 7.7, and α uses ⟨√m⟩² = 11. Summed over the polar modes, α is 9.96, and with a mean phonon of 41 meV the length √(ħ/2mω) is 2.9 Å. The polaron is bound by 555 meV, and its mass is 2800. With the band's anisotropy, the coupling is taken to add to the polaron's mass as α = 12.68 would in a round band. By direction and band, the masses run from about 3.1 to 26 or more, so one mass stands for them only roughly. The polaron's binding and mass are unsure, since so strongly coupled a carrier may well trap itself and hop, which a large polaron's model doesn't describe. None of these numbers for the holes counts as a value, since in r²SCAN+rVV10 another valley at the zone-boundary point k = (0.5, 0, 0), or a flat stretch of the band, lies within 0.05 eV of their edge, and the model leaves that out."]}, "run_times": {"this_property": ["r²SCAN+rVV10 finite-difference Γ-point phonons with their ground state (11 atoms, 96 k-points): 92 s on 16 vCPUs (AMD EPYC).", "r²SCAN DFPT permittivity and Born charges with their ground state (11 atoms, 96 k-points, further k-points of its own for the field's response): 29 s on 16 vCPUs (AMD EPYC).", "r²SCAN+rVV10 single point with band energies, 2 runs (11 atoms, 72 k-points): 8 s (bands at 189 k-points) and 10 s (bands at 393 k-points) on 16 vCPUs (AMD EPYC).", "r²SCAN+rVV10 single point with band energies, 7 runs (11 atoms, 72 k-points): from 10 s (bands at 1 k-point) to 13 s (bands at 29 k-points) on 4 vCPUs (AMD EPYC), summing to 82 s.", "Together these used 43 vCPU-minutes."]}}